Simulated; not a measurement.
{"formula": "CaCuSF", "space_group": "P4/nmm", "property": "point defect", "of": {"defect": "F vacancy"}, "method": {"name": "DD-RSH-CAM supercell at one k-point, with the atoms held where r²SCAN left them after a search in PBEsol, and corrected for its size", "program": "VASP 6.6.1, with our DFT code for the band gap and the permittivities, and pydefect 0.10.1 for the correction", "known_error": "Seven anion vacancies' levels were 0.2 eV from measured ones on average."}, "notes": ["Charges from +1 to −1 were calculated, in a supercell of 64 atoms whose images lie 10.7 Å apart. There, at one mean-value k-point, away from Γ, VASP relaxed six defect structures with PBEsol, and then, with r²SCAN, the best at each charge that the defect held. A relaxation stops, often at its first step in the second functional, once it is predicted to gain under 4 meV more in the first or 8 meV in the second, and that gain is counted. One that runs out of steps may have up to 50 meV left. The size correction (after Kumagai and Oba) uses a static permittivity of 12.2 to 14.8 by axis.", "The remaining notes are on the crystal's structure and ground state.", "r²SCAN puts Cu's and Ag's filled d levels too high, so such a compound's gap is typically 0.6 to 1.1 eV too narrow, and can close."], "caution": "Some of these results are doubtful; see the notes after them.", "structure": {"origin_choice": 2, "cell": {"a": 3.784, "c": 8.382}, "sites": [["Ca", "2c", 0.25, 0.25, 0.3402], ["Cu", "2a", 0.75, 0.25, 0], ["S", "2c", 0.25, 0.25, 0.8247], ["F", "2b", 0.75, 0.25, 0.5]], "relaxed_in": "r²SCAN", "starting_structure": "a calculated one, made by putting other elements into a structure from the Materials Project or the Crystallography Open Database and relaxing it with the learned potential PET-OMat"}, "values": {"host_band_gap_eV": 3.82, "stable_charges": [1, 0], "further_charges_may_be_stable": true, "transition_levels": [{"charges": "+1/0", "above_valence_band_eV": 2.65, "below_conduction_band_eV": 1.17}]}, "ground_state": {"method": "r²SCAN", "program": "our DFT code", "energy_above_hull_meV_per_atom": 3, "magnetic_order": "none"}, "notes_on_the_results": {"notes": ["VASP then ran DD-RSH-CAM on three of the defect's structures and on the perfect cell, with the atoms held. Those are the states that were stable in r²SCAN or might become so, and the hybrid hasn't tested any other charge. The valence-band top is the perfect cell's highest level, moved by r²SCAN's step from its k-point to the true top, and the gap of 3.8 eV is DD-RSH-CAM's by our DFT code. DD-RSH-CAM's share of exact exchange falls from 100% at short range to 20% at long range, which is the inverse of the crystal's electronic permittivity, and is half way between at 0.3 Å. In our tests DD-RSH-CAM gives Cu₂O its measured gap, but makes those of CuCl, CuBr and CuI 0.5 to 0.8 eV too wide.", "A charge of −1 isn't counted, since its last carriers may belong to the host, and stay near the defect only in so small a cell. But it may be a real state of the defect.", "As the Fermi level rises through the gap, the defect's charge seems to go from +1 to 0, then −1. (+1/0) lies 2.65 eV above the valence-band top and 1.17 eV below the conduction-band bottom. (0/−1) isn't settled, and came out 3.74 eV above the valence-band top and 0.08 eV below the conduction-band bottom.", "Counting from the valence-band top, the study from r²SCAN's energies, in HSE06's gap of 2.9 eV, has (+1/0) at 2.10 eV. That puts (+1/0) 0.79 eV below HSE06's conduction-band bottom.", "At a charge of +1, its 4 nearest Ca (at first 2.32 Å away) move about 0.15 Å outwards, and its 4 nearest F (at first 2.68 Å away) move about 0.15 Å inwards. At a charge of 0, with one unpaired electron and 66% of the atoms' spin on four Ca, its 4 nearest Ca (at first 2.32 Å away) move by under 0.05 Å on average, and its 4 nearest F (at first 2.68 Å away) move about 0.05 Å inwards. At a charge of −1, its 4 nearest Ca (at first 2.32 Å away) move about 0.05 Å inwards, and its 4 nearest F (at first 2.68 Å away) move about 0.05 Å outwards."]}, "run_times": {"this_property": ["Our DFT code, r²SCAN DFPT permittivity and Born charges with their ground state (8 atoms, 128 k-points, further k-points of its own for the field's response): 44 s on 4 vCPUs (AMD EPYC).", "Our DFT code, RPA@r²SCAN dielectric matrix at one q-point with its ground state (8 atoms, 4 k-points, 1,077 empty bands, 150 eV screening cutoff): 12 s on 16 vCPUs (AMD EPYC).", "Our DFT code, DD-RSH-CAM single point (8 atoms, 72 k-points): 24 s on 16 vCPUs (AMD EPYC).", "Our DFT code, r²SCAN single point (8 atoms, 72 k-points): 7 s on 4 vCPUs (AMD EPYC).", "Our DFT code, HSE06 single point (8 atoms, 72 k-points): 14 s on 16 vCPUs (AMD EPYC).", "Our DFT code, r²SCAN single point with band energies (8 atoms, 144 k-points, bands at 4 k-points): 9 s on 4 vCPUs (AMD EPYC).", "Our DFT code, r²SCAN DFPT Γ-point phonons, permittivity and Born charges with their ground state (8 atoms, 128 k-points, further k-points of its own for the field's response): 27 s on 16 vCPUs (AMD EPYC).", "pydefect, finite-size charge corrections, 7 runs: 1 to 4 s each on 4 vCPUs, summing to 18 s.", "Its runs, timed or not, include those on the perfect crystal, and the semilocal search for the defect's structures."]}}